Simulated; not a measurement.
{"material": "amorphous Hf₄₄Al₃₂Si₂₄ oxide", "family": "amorphous high-κ oxides", "design": {"base": "Hf", "second": "Si", "second_percent": 24, "third": "Al", "third_percent": 32, "fourth": null, "fourth_percent": 0, "nitrogen": 0}, "nominal_atomic_percent": {"Al": 11.27, "Hf": 15.49, "O": 64.79, "Si": 8.45}, "method": "One cell of this glass, which learned potentials quenched from the melt and DFT then relaxed. One cell's values scatter about the glass's. Springs kept the hot anions from pairing. So fast a quench leaves more disorder than a real glass has, and the composition may really crystallise or unmix. VASP then calculated the cells in r²SCAN+rVV10 at one k-point, without spin. A cell counts as relaxed if no force is over 0.15 eV/Å. A learned potential proposes how the ions follow a strain or a field, and directions in which it slides are pinned. That can leave one cell's modulus a fifth too high. The moduli are Voigt's averages, an upper bound. Neighbours are counted within 1.32 times the cation's usual distance to its three nearest anions, and their means are over the cations. The mean bond length averages each kind of bond's median. The formation energy is from the elements' crystals and molecules, whose runs had their own cutoff and k-meshes, with no correction. The electrons' responses are plain r²SCAN's. The spectrum is of independent electrons on a finer mesh, with the empty bands raised by HSE06's shift. Tauc's line is fitted where α is 30,000 to 200,000 per cm, and no gap is given where it ends well below the cells' lowest transitions. The index is at 633 nm, from ε∞ in a finite field, with that spectrum's dispersion.", "check_against_measurements": {"summary": "Against measurements on dense films and bulk glasses of oxides and oxynitrides, this method's mean error, and its root-mean-square error in a change, were: density 1% low and 5% (45 cases); Young's modulus 18% low and 21% (29 cases); index 1% high and 3% (34 cases); dielectric constant κ 3% low and 37% (76 cases); Tauc gap 13% low and 23% (31 cases, and 1 with no value). Over amorphous materials of all sorts, they were 1% high and 2% for 50 bond lengths, and 1% high and 13% for 53 coordination numbers. No formation energy or thermal conductivity was compared.", "properties": {"density": {"bar": "met", "least_change_taken_as_resolved": "12%"}, "Young's modulus": {"bar": "missed, with an error in a change of 21% (23% among films), against a bar of 11% and 64% for predicting no change", "least_change_taken_as_resolved": "26%"}, "refractive index": {"bar": "missed, with an error in a change of 4.1% among films, against a bar of 3.5% and 19% for predicting no change", "least_change_taken_as_resolved": "7%"}, "dielectric constant κ": {"bar": "missed, with an error in a change of 37% (45% among films), against a bar of 15% and 90% for predicting no change", "least_change_taken_as_resolved": "57%"}, "Tauc gap": {"bar": "missed, with an error in a change of 23%, against a bar of 9% and 39% for predicting no change", "least_change_taken_as_resolved": "26%"}, "mean bond length": {"bar": "missed, with an error in a change of 2.7% among films, against a bar of 2% and 22% for predicting no change", "least_change_taken_as_resolved": "4%"}, "mean coordination number": {"bar": "missed, with an error in a change of 13% (15% among films), against a bar of 10% and 69% for predicting no change", "least_change_taken_as_resolved": "17%"}}}, "atoms_in_the_cell": {"Al": 12, "Hf": 16, "O": 66, "Si": 8}, "density_g_per_cm3": 5.832, "youngs_modulus_gpa": 108.45, "mean_coordination": 5.111, "mean_bond_length_angstrom": 1.93, "formation_energy_ev_per_atom": -3.349, "bulk_modulus_gpa": 103.162, "shear_modulus_gpa": 40.931, "failures": [], "structure_from_the_learned_potential": {"cubic_cell_side_angstrom": 10.856, "positions_angstrom": {"Al": [[2.043, 1.644, 0.525], [2.702, 1.043, 3.018], [8.411, 3.478, 1.75], [0.532, 9.525, 7.118], [2.916, 3.868, 3.464], [10.517, 5.822, 9.61], [9.106, 3.443, 9.461], [4.756, 9.138, 8.155], [4.963, 2.562, 7.668], [6.61, 1.961, 10.547], [5.472, 1.531, 4.712], [5.91, 7.809, 2.424]], "Hf": [[6.759, 10.673, 6.626], [9.963, 5.962, 3.657], [4.118, 5.593, 6.622], [2.476, 7.468, 9.099], [0.112, 8.062, 1.039], [0.71, 6.463, 6.261], [10.012, 1.493, 7.54], [6.004, 4.82, 4.188], [3.217, 9.292, 0.772], [8.336, 1.337, 4.256], [1.9, 3.892, 8.669], [0.861, 4.115, 1.088], [3.057, 6.867, 3.214], [6.77, 9.488, 10.466], [8.798, 5.07, 6.452], [9.486, 0.702, 0.548]], "O": [[10.575, 1.636, 5.184], [6.732, 0.221, 4.559], [2.149, 5.131, 6.823], [7.261, 0.432, 0.268], [3.615, 6.728, 10.596], [6.874, 8.256, 1.082], [9.892, 4.313, 2.26], [1.362, 8.017, 7.363], [10.266, 7.643, 9.816], [3.385, 10.21, 7.89], [1.071, 6.536, 4.273], [6.34, 8.409, 3.993], [8.501, 0.785, 6.436], [0.459, 9.771, 5.456], [8.032, 5.138, 4.488], [3.183, 2.115, 7.989], [8.117, 2.993, 0.037], [4.665, 9.235, 10.131], [9.748, 9.296, 7.713], [0.724, 2.858, 7.168], [1.996, 3.015, 4.714], [6.856, 4.216, 2.142], [1.843, 8.097, 2.019], [6.749, 2.764, 4.485], [5.441, 1.259, 6.518], [4.667, 4.551, 0.557], [7.302, 5.678, 7.561], [8.668, 5.313, 9.759], [5.5, 2.178, 0.989], [8.655, 1.814, 2.32], [3.652, 5.186, 4.599], [8.961, 3.3, 7.641], [9.733, 7.407, 2.442], [0.234, 1.967, 0.799], [6.327, 10.049, 8.464], [4.133, 7.433, 7.907], [6.058, 6.021, 9.838], [10.546, 4.314, 5.269], [2.951, 0.279, 1.427], [8.796, 9.82, 10.05], [0.278, 5.953, 0.525], [3.928, 4.765, 8.783], [6.05, 2.364, 8.986], [9.664, 6.748, 5.521], [10.24, 5.798, 7.719], [10.474, 10.001, 1.091], [2.244, 3.311, 10.564], [2.246, 0.667, 9.94], [3.731, 7.826, 4.883], [9.452, 10.622, 3.842], [10.796, 3.969, 9.738], [5.737, 6.428, 5.613], [1.219, 0.309, 3.401], [4.005, 1.084, 4.071], [0.981, 0.3, 7.724], [4.26, 8.392, 2.178], [5.093, 3.898, 6.483], [5.254, 6.211, 2.876], [5.557, 9.017, 6.393], [1.457, 5.827, 9.151], [9.556, 1.517, 9.417], [1.724, 8.749, 10.369], [2.312, 2.597, 2.182], [7.793, 7.788, 9.059], [4.65, 3.568, 3.061], [2.177, 5.098, 2.365]], "Si": [[7.448, 6.159, 9.076], [0.072, 0.011, 4.397], [5.393, 3.615, 1.619], [5.338, 7.972, 5.148], [4.555, 5.507, 10.148], [9.241, 8.637, 9.079], [0.654, 3.032, 5.514], [2.526, 0.614, 8.384]]}}, "structure_relaxed_by_dft": {"cubic_cell_side_angstrom": 10.829, "positions_angstrom": {"Al": [[2.046, 1.64, 0.511], [2.703, 1.038, 3.005], [8.389, 3.472, 1.742], [0.531, 9.512, 7.089], [2.904, 3.865, 3.463], [10.499, 5.811, 9.583], [9.082, 3.435, 9.437], [4.764, 9.121, 8.13], [4.955, 2.552, 7.632], [6.589, 1.956, 10.517], [5.46, 1.507, 4.71], [5.908, 7.777, 2.42]], "Hf": [[6.76, 10.627, 6.597], [9.918, 5.953, 3.647], [4.116, 5.585, 6.619], [2.466, 7.475, 9.062], [0.114, 8.038, 1.025], [0.704, 6.441, 6.241], [9.979, 1.493, 7.521], [5.977, 4.791, 4.193], [3.215, 9.251, 0.779], [8.312, 1.322, 4.238], [1.887, 3.893, 8.64], [0.865, 4.097, 1.089], [3.05, 6.852, 3.211], [6.754, 9.467, 10.438], [8.758, 5.068, 6.441], [9.469, 0.698, 0.556]], "O": [[10.535, 1.635, 5.157], [6.711, 0.196, 4.544], [2.148, 5.119, 6.804], [7.241, 0.435, 0.274], [3.586, 6.728, 10.58], [6.863, 8.23, 1.076], [9.868, 4.306, 2.249], [1.355, 8.005, 7.339], [10.248, 7.629, 9.779], [3.382, 10.18, 7.858], [1.057, 6.525, 4.257], [6.339, 8.38, 3.99], [8.486, 0.781, 6.408], [0.453, 9.743, 5.428], [8.011, 5.126, 4.476], [3.179, 2.119, 7.949], [8.083, 2.997, 0.031], [4.648, 9.204, 10.092], [9.718, 9.297, 7.691], [0.719, 2.854, 7.15], [1.986, 3.008, 4.7], [6.832, 4.195, 2.143], [1.845, 8.076, 2.008], [6.737, 2.74, 4.471], [5.437, 1.241, 6.51], [4.626, 4.532, 0.571], [7.268, 5.67, 7.569], [8.657, 5.308, 9.756], [5.473, 2.157, 0.985], [8.636, 1.811, 2.301], [3.644, 5.171, 4.594], [8.933, 3.296, 7.619], [9.691, 7.384, 2.412], [0.234, 1.968, 0.791], [6.333, 10.031, 8.447], [4.139, 7.413, 7.893], [6.045, 6.014, 9.865], [10.512, 4.313, 5.267], [2.959, 0.276, 1.416], [8.787, 9.809, 10.043], [0.288, 5.937, 0.517], [3.926, 4.768, 8.763], [6.032, 2.365, 8.959], [9.631, 6.739, 5.514], [10.207, 5.782, 7.701], [10.473, 9.979, 1.094], [2.245, 3.305, 10.527], [2.242, 0.674, 9.899], [3.72, 7.79, 4.901], [9.415, 10.577, 3.808], [10.775, 3.958, 9.699], [5.737, 6.403, 5.608], [1.214, 0.318, 3.376], [3.987, 1.064, 4.079], [0.981, 0.308, 7.695], [4.261, 8.37, 2.194], [5.094, 3.882, 6.445], [5.241, 6.189, 2.877], [5.557, 8.979, 6.391], [1.456, 5.827, 9.12], [9.531, 1.514, 9.401], [1.719, 8.741, 10.344], [2.31, 2.595, 2.172], [7.769, 7.782, 9.062], [4.632, 3.546, 3.067], [2.175, 5.096, 2.365]], "Si": [[7.425, 6.15, 9.086], [0.061, 0.004, 4.36], [5.369, 3.595, 1.621], [5.333, 7.944, 5.143], [4.533, 5.502, 10.143], [9.218, 8.632, 9.061], [0.644, 3.025, 5.499], [2.526, 0.618, 8.344]]}}, "run_times": ["melt and quench on the learned potential PET-MAD-S 1.6 (with VASP's single points, to correct its pressure), 6 runs (97 to 102 atoms): 5,458 to 6,808 s each on 4 vCPUs (AMD EPYC).", "r²SCAN+rVV10 relaxation in VASP, 6 runs (97 to 102 atoms): 235 to 675 s each on 16 vCPUs (AMD EPYC, Intel Xeon).", "r²SCAN response to a field in VASP, 4 runs (97 to 102 atoms): 790 to 2,011 s each on 16 vCPUs (AMD EPYC, Intel Xeon).", "r²SCAN+rVV10 force constants in VASP, 4 runs (97 to 102 atoms): 442 to 740 s each on 16 vCPUs (AMD EPYC, Intel Xeon).", "r²SCAN+rVV10 elastic constants in VASP, 5 runs (97 to 102 atoms): 672 to 1,268 s each on 16 vCPUs (AMD EPYC, Intel Xeon).", "HSE06 levels in VASP, 4 runs (97 to 102 atoms): 125 to 214 s each on 16 vCPUs (AMD EPYC).", "r²SCAN optical spectrum in VASP, 4 runs (97 to 102 atoms): 410 to 648 s each on 16 vCPUs (AMD EPYC).", "r²SCAN+rVV10 elastic constants in VASP, with no result: 618 s on 16 vCPUs (AMD EPYC)."]}